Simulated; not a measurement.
{"film": "amorphous In–Ga–Zn oxide (In:Ga:Zn = 2:2:1)", "defect": "one added H", "method": "Plane-wave PAW DFT in VASP 6.6.1, with the potentials In_d, Ga_d_GW, Zn, O and H, at 450 eV, in a periodic amorphous cell of about 72 metal atoms, made self-consistent at the one k-point (¼, ¼, ¼). Each run begins with a rough one in PBEsol, which in a charged cell gives a BRMIX warning, as it starts from neutral atoms. Every run is a single point at a structure that r²SCAN relaxed in our DFT code, in a cell that a learned potential had quenched. A defect's structure is a minimum from a search about one site. It needn't be the lowest there, nor its charge the stable one. The cell has one defect for about 100 O, and a uniform background cancels any charge. Its O are matched to the perfect film's by the least movement, which also names any vacant site, and a distance from the defect is from the nearest of that site and its H. r²SCAN and LAK are meta-GGAs, and HSE06 is a screened hybrid. A shift is a core electron's binding energy, as XPS sees it, less its element's mean in the perfect cell. An initial-state shift has no hole, and is that of the depth of r²SCAN's 1s level, for the metals too. A shift with the hole comes from the cost in total energy of taking an electron from one atom's O 1s, In 3d, Ga 2p or Zn 2p shell and out of the cell, while the valence electrons relax, without spin, and the atoms and the other core electrons are held. That cost less the 1s level's depth is set against its mean over eight O, or two atoms of that metal, drawn at random from the perfect cell, and the difference is added to the initial-state shift. A defect's cell is aligned with the perfect one on the levels of the half of the atoms that lie furthest from the defect. The atoms described are any hydroxyl's O, the nearest metal to any H on metal and, where electrons are trapped, the nearby metal or pair of metals whose spheres gain most s electrons in r²SCAN. Beside an H, those must also match the metals that hold the electrons in our DFT code. If that leaves no O or no metal, the most changed one is added, which is that within 4 Å whose 1s level the defect moves most, up or down. In, Ga and Zn count as bonded to O within 2.65, 2.35 and 2.5 Å, and to H within 2.45, 2.2 and 2.25, and H to O within 1.3.", "film's_making": "The film is modelled by 8 cubic, periodic and stoichiometric cells of 168 atoms, with no surface and no hydrogen of their own. A learned potential cooled each from a melt, at 10 K/ps from 1,900 to 700 K, at no pressure. r²SCAN relaxed the cells to zero pressure, though a cube keeps a shear stress of about 1 GPa, and aged them: it put a vacancy (neutral, and +2) or a proton at each O, or a hydride beside each metal atom, relaxed, undid that and relaxed again, and kept any form that was over 0.04 eV lower with no O–O or metal–metal bond. A wider search can still find lower ones. A sputtered or ALD film isn't made so, and its structure may differ.", "known_errors": "An initial-state shift can have the wrong sign beside a defect: in our first 450 or so defects, r²SCAN's hole added 0.4 to 1.0 eV at a hydroxyl, and took 0.3 to 1.0 eV from a metal with trapped electrons, 0.2 ± 0.1 from a hydride's metal and 0.1 ± 0.2 from an O beside a vacancy. Beside a charged defect that was alone, with no free carriers, the shifts would be roughly 0.2 eV higher for each positive charge and lower for each negative one, which can be 100% of them, and that isn't added. The few drawn atoms leave the zero of the shifts with a hole unsure by about 0.04 eV, or 8% of a shift of 0.5 eV. In five defects' cells, a cutoff of 600 eV or four k-points moved r²SCAN's shifts by at most 0.01 eV, or 2% of their mean size. Between gases, such shifts were within about 5% of those of PySCF with all electrons, though each metal had only two or three gases. No larger cell was tried, and no second code has repeated a film.", "lab_check": "Against hydroxyls' measured O 1s shifts in eight crystalline hydroxides and oxyhydroxides, r²SCAN's were 14% (0.16 eV) off on average, mostly too small, which passes our bar of 25%. LAK's and HSE06's were 12% off. In amorphous InGaZnO₄, ZnGa₂O₄ and ZnAl₂O₄, seven separations of O 1s from a metal's line, less the same in that metal's own oxide, were 92% (0.23 eV) off in r²SCAN, which misses that bar, though the sources themselves scatter by 0.1 to 0.3 eV. The shifts of metal–metal bonds in GaSe and InSe had the right sign and were 33% too small, but are too few for a test. No shift at a vacancy or a hydride was checked.", "series": "XPS shifts: added H atoms in amorphous In–Ga–Zn oxide (In:Ga:Zn = 2:2:1)", "cell": {"name": "cell 6, site 159", "atoms_with_no_defect": "In28 Ga28 Zn14 O98", "side_Å": 13.03, "film's_density_g/cm³": 5.88}, "charge": "−1", "hydrogen_is": "a hydroxyl", "atoms_within_4_Å_of_the_defect_or_described_below,_by_their_numbers_in_this_cell,_xyz_in_Å": "H 168: 0.00 0.00 0.00; O 126: -0.82 0.51 0.24; O 103: 1.16 -1.16 -0.09; In 4: -0.71 -2.52 -0.33; Ga 33: 2.05 -0.71 -1.63; In 24: -2.31 0.84 -1.30; O 121: 0.44 -0.03 2.86; In 10: 1.91 -1.15 1.87; O 128: -0.74 0.63 -2.74; In 22: -0.69 2.66 1.03; In 13: -1.69 -0.27 2.47; O 95: -1.28 -2.16 1.67; O 89: 1.87 1.07 -2.14; O 79: -1.50 2.82 -1.10; O 159: -2.33 1.64 1.82; In 15: 0.14 2.48 -2.35; O 82: 1.37 3.11 1.28; O 152: 1.32 -1.47 -3.17; O 141: 3.48 0.33 1.46; In 7: -0.66 -2.43 -3.07", "about_this_form": ["This form is a minimum in r²SCAN, but not in HSE06. Relaxing it in HSE06 in our DFT code led to another structure, with a move of 1.3 Å and a formation energy about 0.1 eV lower. All values here, HSE06's included, are at r²SCAN's structure.", "Its H is bonded as at charge +1, and metals nearby trap the two further electrons. Except in Ga-rich films with no In, such forms nearly always lie over their site's form at +1 in HSE06, even with the Fermi level at the conduction edge.", "The film doesn't go back once this defect is undone, so its changes include a lasting rearrangement."], "atoms": [{"line": "O 1s of atom 126", "is": "a hydroxyl's O", "neighbours_(and_how_many_O_each_metal_has)": "In at 2.17 Å (5 O), In at 2.30 Å (6 O), In at 2.52 Å (6 O); H at 0.992 Å", "from_the_defect_Å": 0.99, "in_the_perfect_film": "In at 2.04 Å (5 O), In at 2.09 Å (5 O), Zn at 2.31 Å (6 O), In at 2.37 Å (6 O)", "moved_from_there_Å": 2.68, "initial-state_shift_in_r²SCAN_eV": 0.31, "of_which_the_change_from_the_perfect_film_eV": 0.32, "shift_with_the_hole_eV": {"r²SCAN": 0.61, "LAK": 0.72, "HSE06": 0.61}}, {"line": "In 3d of atom 4", "is": "a metal with a share of the trapped electrons", "neighbours": "O at 2.07, 2.12, 2.32 and 2.51 Å; nearest metal In at 2.74 Å", "from_the_defect_Å": 2.64, "in_the_perfect_film": "O at 2.04, 2.04, 2.09, 2.17 and 2.35 Å; nearest metal Zn at 3.26 Å", "moved_from_there_Å": 0.18, "s_electrons_gained_in_r²SCAN": 0.17, "initial-state_shift_in_r²SCAN_eV": -0.01, "of_which_the_change_from_the_perfect_film_eV": -0.04, "shift_with_the_hole_eV": {"r²SCAN": -0.55, "LAK": -0.57, "HSE06": -0.61}}, {"line": "In 3d of atom 7", "is": "a metal with a share of the trapped electrons", "neighbours": "O at 2.06, 2.14, 2.20 and 2.28 Å; nearest metal In at 2.74 Å", "from_the_defect_Å": 3.97, "in_the_perfect_film": "O at 2.06, 2.07, 2.14, 2.15, 2.37 and 2.45 Å; nearest metal Ga at 2.97 Å", "moved_from_there_Å": 0.48, "s_electrons_gained_in_r²SCAN": 0.08, "initial-state_shift_in_r²SCAN_eV": 0.15, "of_which_the_change_from_the_perfect_film_eV": 0.25, "shift_with_the_hole_eV": {"r²SCAN": -0.28, "LAK": -0.32, "HSE06": -0.33}}], "other_atoms_within_4_Å": {"columns": "the atom (and its neighbours), its distance from the defect in Å, its initial-state shift in r²SCAN, and the change in that from the perfect film, in eV", "rows": ["O 103 (In2Ga) 1.65 0.04 -0.02", "Ga 33 (4 O) 2.72 -0.11 0.01", "In 24 (5 O) 2.78 0.53 0.05", "O 121 (In2Ga) 2.90 -0.08 -0.08", "In 10 (5 O) 2.91 0.18 0.01", "O 128 (In2Ga, was In2Ga2) 2.91 -0.26 -0.41", "In 22 (6 O, was 5 O) 2.94 0.03 0.06", "In 13 (6 O, was 5 O) 3.00 0.04 0.01", "O 95 (In4) 3.02 -0.15 -0.09", "O 89 (InGa2, was InGa3) 3.03 0.10 0.02", "O 79 (In3Zn, was In3) 3.38 0.33 0.07", "O 159 (In2Ga) 3.38 -0.17 -0.48", "In 15 (5 O, was 6 O) 3.42 0.19 0.07", "O 82 (In2Ga) 3.63 -0.01 -0.01", "O 152 (InGa2) 3.73 0.08 0.02", "O 141 (In3Zn) 3.79 0.09 0.03"]}, "initial-state_shifts_in_r²SCAN_of_the_cell's_97_O_other_than_a_hydroxyl's": {"mean_change_from_the_perfect_film_of_the_10_within_4_Å_eV": -0.09, "greatest_eV": {"here": 0.8, "at_the_same_sites_in_the_perfect_film": 0.91}, "number_over_+0.8_eV": {"here": 0, "at_the_same_sites_in_the_perfect_film": 2}}, "rough_addition_to_the_shifts_beside_the_defect_if_it_were_alone,_with_no_background_or_free_carriers,_as_a_point_charge_in_the_film's_calculated_static_permittivity_eV": -0.21, "mean_seconds_for_one_hole_on_16_vCPUs,_with_the_last_two_starting_from_r²SCAN's_orbitals": {"the start in PBEsol": 240, "r²SCAN": 445, "LAK": 612, "HSE06": 2919}, "run_times": ["r²SCAN ground state, with core levels and field gradients, in VASP, 2 runs (168 to 169 atoms): 674 to 792 s each on 16 vCPUs (AMD EPYC, Intel Xeon).", "single points with a core hole in r²SCAN, then LAK, then HSE06, in VASP, 3 runs (169 atoms): 2,843 to 5,439 s each on 16 vCPUs (AMD EPYC).", "LAK ground state, with core levels and field gradients, in VASP (169 atoms): 1,124 s on 16 vCPUs (AMD EPYC).", "HSE06 ground state, with core levels and field gradients, in VASP (169 atoms): 2,980 s on 16 vCPUs (AMD EPYC)."]}